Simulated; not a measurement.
{"formula": "Mn5PdPt4", "space_group": "Pmmm", "property": "Bader charges", "method": {"name": "r²SCAN, with Bader's analysis of the density", "program": "our DFT code", "known_error": "In our tests on over 100 crystals, our DFT code's and VASP's mean charges of an element differed by 0.01 e in the median, and by about 0.3 e at most, in perchlorates, where our DFT code's match a calculation with all the electrons."}, "notes": ["Sites are numbered by element in the order of the structure's list, and are given only where an element's atoms differ by 0.05 e or more.", "A Bader charge is not an oxidation state: in a salt it's usually smaller, and in an alloy it also counts how the atoms share the space.", "Our own script averages the atoms' charges, and gives any maximum of the density on a bond between two like atoms of a non-metal or metalloid to those atoms.", "Electrons between the atoms, as in an electride, count as an atom's unless the density has a maximum there.", "The values leave out spin–orbit coupling.", "The remaining notes are on the crystal's structure and ground state.", "r²SCAN can give a metal moments that are too large, or that the real one lacks, and can choose the wrong order.", "r²SCAN's large moments on Mn made several metals' volumes over 5% too large in our tests."], "caution": "The crystal's structure or ground state is in some doubt; see the notes after the results.", "values": {"mean_charges_e": {"Mn": 0.92, "Pd": -0.68, "Pt": -0.98}, "charges_of_unlike_sites_e": {"Mn1": 0.96, "Mn2": 0.95, "Mn3": 0.87}, "mean_basin_volumes_Å3": {"Mn": 10.5, "Pd": 17.4, "Pt": 19.3}}, "structure": {"cell": {"a": 2.835, "b": 3.652, "c": 14.189}, "sites": [["Mn", "1a", 0, 0, 0], ["Mn", "2q", 0, 0, 0.2], ["Mn", "2q", 0, 0, 0.3994], ["Pd", "1h", 0.5, 0.5, 0.5], ["Pt", "2t", 0.5, 0.5, 0.0999], ["Pt", "2t", 0.5, 0.5, 0.3005]], "relaxed_in": "r²SCAN", "starting_structure": "a calculated one from the Alexandria database"}, "ground_state": {"method": "r²SCAN", "program": "our DFT code", "energy_above_hull_meV_per_atom": 1, "magnetic_order": "antiferromagnetic"}, "notes_on_the_results": {"notes": ["The remaining notes are on the crystal's structure and ground state.", "The crystal's relaxation began in space group P4/mmm with 10 atoms in the primitive cell, and didn't keep that symmetry.", "Against the structure on which the magnetic orders were first compared, the lowest one's relaxation strains the crystal by up to 14.3%."]}, "run_times": {"this_property": ["Our DFT code, r²SCAN single point with Bader charges (20 atoms, 308 k-points, spin-polarised): 89 s on 16 vCPUs (AMD EPYC)."]}}